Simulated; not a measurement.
{"material": "amorphous SiO₂/largely crystalline HfO₂ with an oxide layer of 75% Sr and 25% Mo", "family": "dipole layers between amorphous silica and largely crystalline hafnia", "design": {"dopant": "Sr", "codopant": "Mo", "share": 25}, "added_cations_1e14_per_cm2": {"Mo": 1.81, "Sr": 5.44}, "method": "Learned potentials made this structure. NEP89 quenched the two films, and PET-MAD relaxed them, and then, with every mass set to 25 u, melted the middle of the stack at 5000 K, held it at 3200 K for 4.5 ps, cooled it to 1400 K in 9 ps and then to 100 K, and relaxed it. r²SCAN at 500 eV (PAW, Γ point, dipole correction) then relaxed it for up to 12 steps, towards 0.12 eV/Å. Atoms tagged 0 stayed where the potentials put them, and those tagged 2 moved as one body. The undoped stacks' and crystalline oxides' values were calculated beforehand in the DFT code, with the same PAW files. A threshold shift is the vacuum step of a blank, which is the same stack with a layer of HfO₂, less this stack's.", "check_against_measurements": "This method missed its check: for six elements, differences between mean shifts were 0.32 V off, where 0.25 was allowed and predicting no change gives 0.44. That supports a large change's direction, and not its size. The other quantities are unchecked. No measured shift was compared for Mo. Measured with Sr alone, in other stacks: the most negative of five caps of unknown dose (Kirsch et al., Applied Physics Letters, 2008), whose shifts were 0.25 to 0.6 V in size (Sivasubramani et al., VLSI Symposium 2007).", "limits": "There is no silicon channel, gate metal or fixed charge, and the layer was put at the interface by hand. The potentials have no explicit long-range electrostatics. PET-MAD's energies favour large dipoles more than r²SCAN's do, so it probably exaggerates differences between layers. The slab's free faces can set its gap. The melt's height is fixed by an assumed volume for each oxide, which the added thickness mostly repeats.", "note": "This is one small glass. Its step scatters from glass to glass by 0.6 to 1.2 V, depending on the layer, so only the mean of many is a prediction. A state's shares are as the DFT code divides it among the atoms, and another division would give other shares.", "zero_of_the_shifts": "The blank only adds HfO₂ to HfO₂, which should shift nothing, yet its vacuum step lies 0.26 ± 0.05 V from that of the stack with no layer, for an unknown cause. So the zero of these shifts is unsure by about that much, and those from the blank were mostly more negative than the measured ones.", "threshold_shift_of_all_cells_V": {"mean": -0.851, "standard_error": 0.081, "cells": 127, "mean_from_the_stack_with_no_layer": -0.588}, "r2SCAN": {"vacuum_step_hafnia_less_silica_eV": -1.161, "slab_gap_eV": 2.547, "highest_filled_state_shares": {"Si": 0.02, "O": 0.95, "Hf": 0.02, "Sr": 0.01, "Mo": 0.0}, "lowest_empty_state_shares": {"Si": 0.01, "O": 0.36, "Hf": 0.03, "Sr": 0.01, "Mo": 0.6}, "threshold_shift_V": -0.622, "largest_force_left_eV_per_angstrom": 0.068, "dopants": {"Mo": {"effective_coordination_number": 4.29, "oxygen_bond_angstrom": 1.818, "share_of_its_oxygens_on_Si": 0.11, "share_of_its_oxygens_on_Hf": 0.44}, "Sr": {"effective_coordination_number": 4.93, "oxygen_bond_angstrom": 2.499, "share_of_its_oxygens_on_Si": 0.43, "share_of_its_oxygens_on_Hf": 0.43}}, "Si_O_Si_bridges": 45, "oxygens_on_one_Si": 6, "O_O_bonds": 0}, "structure_from_the_learned_potentials": {"cell_angstrom": [10.5, 10.5, 30.0], "elements": "Si Si Si O O Si O Si O O O O O Si O Si O Si O O O Si O O Si O O O O O Si Si Si O Si Si O Si O O O O Si O Si O O O O O Si Si O O O Si Si O O O Si O O Si O O O O O O O O O O Hf O Hf Hf Hf O O Hf O O O O O O Hf Hf O Hf Hf O O Hf Hf O O Hf Hf Hf O O O Hf O Hf O Hf Hf O O O O O Hf O O Hf O O O O O O O O O O Hf O O O O O Hf O O Hf O O O Hf O O Sr Sr O Sr Mo O O O O Mo Sr O Sr O O Sr O O", "tags": "01111111100001010101110111110010001100111110011111000000000100001001011121112222112112211221212212122121211122121112112211112121121122212122222111111111111111111111", "positions_angstrom": [[6.223, 4.49, 6.759], [5.598, 4.38, 9.683], [9.705, 1.697, 10.507], [2.416, 2.8, 10.655], [7.492, 7.916, 11.06], [2.452, 6.017, 12.876], [9.942, 3.288, 10.367], [10.304, 6.861, 13.839], [0.863, 6.282, 12.744], [4.187, 0.811, 6.109], [7.568, 8.087, 6.21], [6.368, 3.982, 8.287], [7.666, 4.291, 6.011], [3.826, 8.648, 11.955], [9.73, 7.758, 7.692], [5.772, 2.98, 12.418], [4.166, 2.169, 8.303], [7.675, 0.661, 12.235], [9.373, 4.705, 7.946], [2.087, 1.156, 12.708], [4.224, 2.567, 12.632], [3.157, 1.766, 11.69], [4.89, 8.663, 6.564], [3.284, 7.386, 12.88], [8.642, 8.457, 12.055], [6.132, 5.816, 10.247], [10.106, 8.898, 11.419], [9.042, 1.479, 11.977], [3.679, 10.112, 8.402], [10.27, 10.38, 7.419], [7.543, 0.239, 9.364], [9.988, 9.17, 8.433], [6.169, 7.696, 7.019], [6.127, 0.39, 8.584], [6.204, 7.426, 10.189], [2.585, 4.34, 10.217], [9.416, 6.224, 5.662], [9.2, 7.764, 6.157], [5.955, 3.21, 10.773], [1.23, 4.823, 9.429], [4.801, 6.544, 15.709], [4.36, 9.631, 13.086], [0.916, 9.578, 10.62], [8.571, 9.499, 9.11], [10.389, 3.931, 8.958], [4.846, 8.118, 10.807], [0.449, 0.648, 10.433], [8.057, 9.735, 12.979], [2.834, 5.134, 11.618], [7.011, 0.121, 10.88], [9.216, 4.729, 6.316], [3.746, 9.859, 6.782], [6.428, 7.874, 8.643], [5.076, 3.48, 6.154], [2.205, 9.547, 6.242], [0.645, 10.102, 6.086], [0.906, 2.618, 6.416], [0.977, 9.071, 9.053], [0.717, 1.18, 5.614], [3.989, 4.594, 9.423], [3.995, 2.358, 6.683], [5.842, 6.102, 6.721], [2.51, 2.918, 6.291], [4.596, 0.791, 9.065], [4.119, 0.86, 10.626], [0.59, 2.769, 8.036], [10.373, 3.712, 5.74], [2.303, 9.174, 11.368], [10.183, 8.895, 5.391], [8.573, 1.489, 9.337], [6.599, 1.58, 12.989], [6.227, 4.224, 13.228], [9.778, 4.616, 22.787], [6.112, 3.61, 18.902], [9.667, 2.058, 20.502], [2.672, 3.517, 19.274], [1.029, 0.481, 23.08], [6.278, 8.39, 24.177], [2.774, 3.143, 24.179], [6.278, 9.864, 22.788], [9.828, 5.977, 18.842], [1.144, 4.906, 18.904], [6.277, 1.891, 22.594], [4.592, 0.675, 20.932], [6.578, 8.618, 18.782], [4.526, 1.847, 24.552], [1.028, 1.852, 24.552], [0.182, 3.463, 19.737], [6.298, 2.174, 20.455], [9.778, 3.145, 24.179], [2.779, 9.866, 22.794], [2.942, 1.869, 20.446], [6.275, 3.142, 24.179], [1.106, 8.478, 20.247], [1.028, 7.1, 24.553], [9.781, 8.394, 24.181], [8.046, 9.965, 19.346], [2.778, 1.894, 22.594], [7.303, 8.066, 15.762], [4.527, 0.48, 23.079], [4.525, 5.728, 23.072], [6.08, 7.409, 17.081], [6.281, 7.14, 22.59], [4.539, 6.014, 21.008], [8.024, 1.847, 24.55], [7.769, 4.828, 18.901], [8.833, 2.888, 15.125], [4.41, 4.669, 19.377], [8.029, 7.097, 24.546], [1.027, 5.733, 23.076], [6.286, 7.389, 20.5], [1.024, 4.294, 24.606], [7.856, 0.642, 16.476], [1.019, 5.975, 20.909], [4.562, 3.206, 20.828], [4.526, 4.288, 24.6], [9.813, 7.39, 20.354], [8.027, 3.276, 20.497], [9.784, 1.896, 22.596], [2.778, 8.392, 24.179], [7.978, 0.714, 20.995], [9.396, 0.936, 18.827], [0.239, 1.471, 16.412], [2.828, 6.146, 19.012], [8.026, 4.289, 24.602], [7.91, 6.016, 20.711], [9.78, 9.866, 22.792], [1.462, 4.85, 16.84], [1.064, 1.002, 20.857], [6.277, 4.614, 22.787], [4.768, 10.018, 18.829], [8.693, 3.335, 17.762], [4.529, 7.095, 24.546], [2.776, 7.143, 22.592], [9.788, 7.146, 22.593], [8.073, 8.541, 20.824], [8.026, 5.728, 23.075], [6.36, 0.74, 18.955], [2.774, 4.616, 22.791], [8.027, 0.478, 23.079], [4.53, 9.537, 24.604], [8.026, 9.538, 24.605], [1.03, 9.542, 24.609], [2.704, 7.363, 20.557], [2.431, 7.338, 16.59], [3.125, 0.651, 18.785], [9.579, 7.277, 16.714], [2.027, 9.759, 14.072], [7.579, 5.853, 17.138], [0.93, 10.247, 18.516], [3.123, 5.814, 16.172], [2.666, 5.266, 14.346], [4.852, 9.219, 16.993], [8.897, 7.206, 13.041], [9.506, 8.693, 18.697], [9.012, 1.97, 16.62], [6.144, 9.992, 14.908], [9.882, 5.649, 14.809], [0.709, 3.58, 14.772], [0.32, 8.159, 14.614], [5.927, 6.161, 18.924], [7.417, 5.434, 14.68], [4.046, 4.722, 17.256], [4.37, 8.5, 20.136]]}, "structure_after_r2SCAN": {"cell_angstrom": [10.5, 10.5, 30.0], "elements": "Si Si Si O O Si O Si O O O O O Si O Si O Si O O O Si O O Si O O O O O Si Si Si O Si Si O Si O O O O Si O Si O O O O O Si Si O O O Si Si O O O Si O O Si O O O O O O O O O O Hf O Hf Hf Hf O O Hf O O O O O O Hf Hf O Hf Hf O O Hf Hf O O Hf Hf Hf O O O Hf O Hf O Hf Hf O O O O O Hf O O Hf O O O O O O O O O O Hf O O O O O Hf O O Hf O O O Hf O O Sr Sr O Sr Mo O O O O Mo Sr O Sr O O Sr O O", "tags": "01111111100001010101110111110010001100111110011111000000000100001001011121112222112112211221212212122121211122121112112211112121121122212122222111111111111111111111", "positions_angstrom": [[6.223, 4.49, 6.759], [5.593, 4.395, 9.675], [9.716, 1.697, 10.478], [2.424, 2.818, 10.678], [7.485, 7.934, 11.045], [2.504, 6.084, 12.79], [9.928, 3.294, 10.358], [10.379, 6.905, 13.709], [0.931, 6.387, 12.581], [4.187, 0.811, 6.109], [7.568, 8.087, 6.21], [6.368, 3.982, 8.287], [7.666, 4.291, 6.011], [3.839, 8.715, 11.923], [9.73, 7.758, 7.692], [5.775, 3.002, 12.411], [4.166, 2.169, 8.303], [7.683, 0.678, 12.211], [9.373, 4.705, 7.946], [2.114, 1.154, 12.722], [4.235, 2.573, 12.635], [3.172, 1.768, 11.697], [4.89, 8.663, 6.564], [3.356, 7.433, 12.842], [8.646, 8.481, 12.02], [6.102, 5.835, 10.25], [10.096, 8.938, 11.38], [9.051, 1.477, 11.941], [3.679, 10.112, 8.402], [10.27, 10.38, 7.419], [7.548, 0.247, 9.348], [9.988, 9.17, 8.433], [6.169, 7.696, 7.019], [6.127, 0.39, 8.584], [6.194, 7.445, 10.185], [2.602, 4.344, 10.194], [9.416, 6.224, 5.662], [9.2, 7.764, 6.157], [5.955, 3.236, 10.769], [1.235, 4.818, 9.423], [4.775, 6.68, 15.62], [4.385, 9.701, 13.045], [0.925, 9.602, 10.612], [8.571, 9.499, 9.11], [10.389, 3.931, 8.958], [4.852, 8.178, 10.771], [0.478, 0.677, 10.409], [8.055, 9.749, 12.947], [2.908, 5.171, 11.562], [7.012, 0.15, 10.86], [9.216, 4.729, 6.316], [3.746, 9.859, 6.782], [6.428, 7.874, 8.643], [5.076, 3.48, 6.154], [2.205, 9.547, 6.242], [0.645, 10.102, 6.086], [0.906, 2.618, 6.416], [0.977, 9.071, 9.053], [0.717, 1.18, 5.614], [3.99, 4.58, 9.37], [3.995, 2.358, 6.683], [5.842, 6.102, 6.721], [2.51, 2.918, 6.291], [4.596, 0.791, 9.065], [4.126, 0.873, 10.622], [0.59, 2.769, 8.036], [10.373, 3.712, 5.74], [2.318, 9.214, 11.346], [10.183, 8.895, 5.391], [8.585, 1.49, 9.306], [6.62, 1.612, 12.966], [6.207, 4.241, 13.236], [9.839, 4.693, 22.591], [6.185, 3.69, 18.71], [9.733, 2.122, 20.314], [2.715, 3.619, 19.121], [1.09, 0.558, 22.884], [6.339, 8.466, 23.981], [2.835, 3.22, 23.984], [6.339, 9.94, 22.592], [9.875, 6.055, 18.676], [1.196, 4.995, 18.762], [6.338, 1.968, 22.399], [4.651, 0.751, 20.731], [6.625, 8.705, 18.606], [4.587, 1.923, 24.356], [1.089, 1.928, 24.357], [0.223, 3.541, 19.561], [6.363, 2.257, 20.259], [9.838, 3.222, 23.984], [2.84, 9.943, 22.598], [2.998, 1.953, 20.253], [6.336, 3.219, 23.983], [1.175, 8.542, 20.053], [1.089, 7.176, 24.357], [9.842, 8.471, 23.986], [8.101, 10.044, 19.145], [2.839, 1.97, 22.398], [7.336, 8.141, 15.608], [4.588, 0.556, 22.883], [4.586, 5.805, 22.877], [6.122, 7.488, 16.922], [6.342, 7.217, 22.394], [4.592, 6.086, 20.809], [8.084, 1.924, 24.355], [7.846, 4.895, 18.72], [8.946, 2.869, 14.963], [4.475, 4.737, 19.16], [8.089, 7.173, 24.35], [1.088, 5.81, 22.881], [6.341, 7.459, 20.313], [1.085, 4.37, 24.41], [7.963, 0.649, 16.357], [1.095, 6.049, 20.715], [4.628, 3.277, 20.618], [4.587, 4.364, 24.405], [9.868, 7.474, 20.172], [8.095, 3.345, 20.299], [9.845, 1.972, 22.4], [2.839, 8.469, 23.984], [8.043, 0.785, 20.796], [9.468, 1.009, 18.627], [0.353, 1.501, 16.282], [2.902, 6.246, 18.791], [8.087, 4.366, 24.406], [7.96, 6.087, 20.528], [9.841, 9.943, 22.597], [1.502, 4.939, 16.719], [1.125, 1.07, 20.657], [6.338, 4.69, 22.592], [4.82, 10.113, 18.676], [8.763, 3.386, 17.569], [4.59, 7.171, 24.35], [2.837, 7.22, 22.397], [9.849, 7.222, 22.398], [8.132, 8.621, 20.632], [8.087, 5.805, 22.879], [6.416, 0.824, 18.763], [2.835, 4.692, 22.595], [8.088, 0.555, 22.884], [4.591, 9.613, 24.408], [8.087, 9.615, 24.409], [1.091, 9.618, 24.414], [2.78, 7.434, 20.364], [2.38, 7.463, 16.401], [3.184, 0.754, 18.585], [9.633, 7.352, 16.549], [2.143, 9.79, 14.185], [7.645, 5.924, 16.966], [1.003, 10.307, 18.329], [3.12, 5.923, 16.065], [2.689, 5.336, 14.258], [4.875, 9.309, 16.84], [8.933, 7.206, 12.964], [9.566, 8.767, 18.514], [9.111, 1.985, 16.481], [6.166, 10.102, 14.828], [10.016, 5.671, 14.673], [0.83, 3.584, 14.688], [0.352, 8.225, 14.471], [5.979, 6.244, 18.73], [7.554, 5.424, 14.562], [4.085, 4.753, 17.06], [4.432, 8.581, 19.968]]}, "run_times": ["melt and quench of 2 cells with the learned potential PET-MAD, 64 runs (164 atoms): 2,013 to 4,847 s each on 4 vCPUs (AMD EPYC, Intel Xeon).", "r²SCAN relaxation, 128 runs (164 atoms): 104 to 1,006 s each on 16 vCPUs (AMD EPYC, Intel Xeon).", "HSE06 single point, 4 runs (164 atoms): 482 to 941 s each on 16 vCPUs (AMD EPYC, Intel Xeon)."]}